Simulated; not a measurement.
{"title": "The residual resistivity of Al3Sc (L12) with Zr on sites of Sc, 12.0 for each 100 of all its sites, which is 48% of its Sc sites", "composition, at.%": {"Sc": 13.0, "Al": 75.0, "Zr": 12.0}, "the perfect crystal": "Al3Sc (L12), Pm-3m (221)", "series": ["The residual resistivity of Al3Sc (L12) with Zr on sites of Sc", "The residual resistivity of Al3Sc (L12) with defects, about 12 for each 100 of all the crystal's sites", "The residual resistivity of aluminides with Zr on sites of the other element, about 12 for each 100 of all the crystal's sites"], "method": "The Kubo–Greenwood formula, summed by our own script on the levels and velocities of plane-wave PAW DFT in VASP 6.6.1, in r²SCAN, PBEsol and LDA, all on structures that PBEsol relaxed at 400 eV on 2×2×2 k-points. Each method has one self-consistent run on each cell, on 8 other inequivalent k-points, at 400 eV, with a Gaussian smearing of 0.1 eV and the PBE PAW datasets Al, Sc_sv and Zr_sv. The runs have no spin, and no moments were tried. A periodic cell conducts perfectly by itself, so each one's conductivity, as a mean over directions, was summed with an added scattering rate η of 0.1 to 0.5 eV (a Lorentzian's half width), and fitted to 1/(ρ + aη) + cη. The result is the cells' mean ρ, and the extrapolation is our own. The atoms are at rest, so it leaves out phonons, as well as grain boundaries, surfaces, spin–orbit coupling and localisation beyond the cell.", "structures found by": "Three supercells of different shapes each had 52 Sc and 156 Al sites. In each, 25 random Sc atoms were replaced by Zr. Each cell was shaken and relaxed on the learned potential PET-MAD, and PBEsol then relaxed its atoms and its cell. The disorder is frozen in, and wasn't annealed. We didn't calculate whether the crystal would hold so much, or would hold it in this form, so a real film may instead have other defects, clusters or a second phase.", "our tests": "We compared about 680 of our results with about 3 defects for each 100 sites, in PBEsol, with the dilute limit by another method and program, which they needn't match exactly. In hosts with ample carriers, about 530 defects with no spin gave a median of 0.99 times that limit, with four fifths between 0.78 and 1.22 times, and all between 0.3 and 2.5. Another 70 weak scatterers, whose limit is under 5 µΩ·cm, gave 0.8 to 2.3 times, and 34 that were run with spin 0.2 to 1.9. In semimetals and other hosts with few carriers, 46 gave 0.1 to 3.3 times. That leaves out the cases that we call unresolved and ten whose guests lay in another place, and no larger amount was compared. The functionals share these errors, so their spread is no bound on them.", "lab check": "This method narrowly passed its lab check on crystals. r²SCAN (or PBEsol, for three with moments) was off by a factor of 1.32 on average, where our limit for passing is 1.35, against the measured residual resistivities of 21 crystals with 2 to 26% of vacancies or solutes. It gave 0.6 to 1.3 times the measured value, but 3.5 times for one nitride whose perfect crystal is unstable. It put in the right order all ten pairs that differ only in amount, and whose measured values differ by over 20%. None had interstitials or exchanged atoms, and none was of NiAl, TiN, Ru, Mo, Rh or Ir.", "doubts": ["Some of these results are doubtful; see the notes after them."], "results": {"r²SCAN": {"the residual resistivity, in µΩ·cm": 10.6, "the same from each cell alone, µΩ·cm": [9.4, 11.5, 11.1], "the same from η of 0.2 to 0.6 eV, µΩ·cm": 13.9, "the same for the perfect crystal, which should give zero, µΩ·cm": 0.2, "states at the Fermi level, per eV and atom": 0.29, "the perfect crystal's states there": 0.29}, "PBEsol": {"the residual resistivity, in µΩ·cm": 10.1, "the same from each cell alone, µΩ·cm": [9.2, 10.1, 10.9], "the same from η of 0.2 to 0.6 eV, µΩ·cm": 13.5, "the same for the perfect crystal, which should give zero, µΩ·cm": 0.3, "states at the Fermi level, per eV and atom": 0.31, "the perfect crystal's states there": 0.31}, "LDA": {"the residual resistivity, in µΩ·cm": 9.8, "the same from each cell alone, µΩ·cm": [9.0, 9.8, 10.6], "the same from η of 0.2 to 0.6 eV, µΩ·cm": 13.2, "the same for the perfect crystal, which should give zero, µΩ·cm": 0.3, "states at the Fermi level, per eV and atom": 0.31, "the perfect crystal's states there": 0.31}}, "the methods' range, as % of their mean": 8, "the resistivity over the number of defects for each 100 of all the sites, µΩ·cm": {"r²SCAN": 0.88, "PBEsol": 0.84, "LDA": 0.82}, "each element's rough share of the states at the Fermi level within the atoms' spheres, in r²SCAN, %": {"Sc": 34, "Al": 33, "Zr": 33}, "the relaxed cells, in PBEsol": {"density, g/cm³": 3.64, "the perfect crystal's density, g/cm³": 3.09, "swelling over the perfect crystal with as many sites, % by volume (unsure by 0.5 points or more)": -0.3, "the largest principal strain of any cell against the perfect crystal, at equal volumes, % (unsure by up to 2 points)": 0.2, "rms move of the atoms from their sites, Å": 0.01, "shortest and typical distance from an atom of the first element to the nearest of the second, Å": {"Zr–Zr": [4.06, 4.06], "Zr–Sc": [4.06, 4.07], "Zr–Al": [2.87, 2.87], "Sc–Sc": [4.07, 4.07], "Sc–Al": [2.86, 2.86], "Al–Al": [2.85, 2.87]}}, "the first cell": {"vectors, Å": [[0.0, 8.147, -12.218], [-0.001, 12.222, 8.147], [16.272, -0.001, -0.001]], "atoms, Å": [["Al", 16.27, 10.17, -10.19], ["Al", 2.03, 8.15, -10.19], ["Al", 2.04, 2.04, 0.0], ["Al", 0.0, 6.1, -2.04], ["Al", 2.03, 4.08, -2.03], ["Al", 2.03, 6.1, -4.07], ["Al", 16.27, 6.11, 2.03], ["Al", 2.04, 4.07, 2.03], ["Al", 2.04, 6.1, 0.0], ["Al", 16.27, 10.17, -6.1], ["Al", 2.02, 8.15, -6.11], ["Al", 2.03, 10.19, -8.14], ["Al", 16.27, 10.18, -2.05], ["Al", 2.04, 8.15, -2.04], ["Al", 2.03, 10.19, -4.07], ["Al", 0.0, 10.18, 2.05], ["Al", 2.04, 8.15, 2.04], ["Al", 2.04, 10.19, 0.0], ["Al", 16.27, 10.19, 6.11], ["Al", 2.02, 16.3, -6.11], ["Al", 2.03, 10.19, 4.07], ["Al", 16.27, 14.26, -6.1], ["Al", 2.04, 12.22, -6.1], ["Al", 2.03, 14.25, -8.14], ["Al", 16.27, 14.26, -2.05], ["Al", 2.03, 12.22, -2.05], ["Al", 2.03, 14.25, -4.07], ["Al", 16.27, 14.26, 2.06], ["Al", 2.04, 12.22, 2.05], ["Al", 2.04, 14.26, 0.0], ["Al", 16.27, 2.04, -2.04], ["Al", 2.04, 12.22, 6.11], ["Al", 2.04, 14.26, 4.07], ["Al", 16.27, 18.34, -2.04], ["Al", 2.03, 16.29, -2.04], ["Al", 2.02, 18.34, -4.07], ["Al", 0.0, 6.12, -6.1], ["Al", 2.04, 4.07, -6.1], ["Al", 2.03, 6.11, -8.14], ["Al", 4.07, 10.19, -10.19], ["Al", 6.09, 8.15, -10.18], ["Al", 6.08, 2.04, 0.0], ["Al", 4.07, 6.11, -2.03], ["Al", 6.09, 4.07, -2.03], ["Al", 6.11, 6.11, -4.07], ["Al", 4.07, 6.11, 2.03], ["Al", 6.09, 4.07, 2.03], ["Al", 6.09, 6.12, 0.0], ["Al", 4.07, 10.2, -6.11], ["Al", 6.11, 8.15, -6.11], ["Al", 6.09, 10.2, -8.15], ["Al", 4.07, 10.18, -2.04], ["Al", 6.1, 8.15, -2.03], ["Al", 6.1, 10.18, -4.07], ["Al", 4.07, 10.18, 2.04], ["Al", 6.09, 8.15, 2.03], ["Al", 6.1, 10.17, 0.0], ["Al", 4.07, 10.2, 6.11], ["Al", 6.11, 16.29, -6.1], ["Al", 6.1, 10.19, 4.07], ["Al", 4.07, 14.24, -6.1], ["Al", 6.09, 12.22, -6.11], ["Al", 6.1, 14.25, -8.14], ["Al", 4.06, 14.26, -2.04], ["Al", 6.1, 12.22, -2.04], ["Al", 6.1, 14.26, -4.07], ["Al", 4.07, 14.27, 2.05], ["Al", 6.09, 12.22, 2.03], ["Al", 6.1, 14.28, 0.0], ["Al", 4.07, 2.03, -2.04], ["Al", 6.09, 12.22, 6.11], ["Al", 6.08, 14.26, 4.08], ["Al", 4.07, 18.33, -2.03], ["Al", 6.11, 16.3, -2.03], ["Al", 6.1, 18.33, -4.07], ["Al", 4.07, 6.09, -6.11], ["Al", 6.09, 16.3, 2.03], ["Al", 6.1, 6.09, -8.15], ["Al", 8.14, 10.18, -10.18], ["Al", 10.18, 8.15, -10.18], ["Al", 10.18, 2.03, 0.0], ["Al", 8.13, 6.13, -2.04], ["Al", 10.18, 4.07, -2.04], ["Al", 10.17, 6.12, -4.07], ["Al", 8.14, 6.11, 2.03], ["Al", 10.17, 4.08, 2.04], ["Al", 10.17, 6.13, 0.01], ["Al", 8.14, 10.18, -6.11], ["Al", 10.17, 8.15, -6.1], ["Al", 10.18, 10.18, -8.15], ["Al", 8.14, 10.17, -2.03], ["Al", 10.17, 8.15, -2.03], ["Al", 10.17, 10.17, -4.07], ["Al", 8.13, 10.18, 2.03], ["Al", 10.17, 8.15, 2.02], ["Al", 10.17, 10.17, 0.0], ["Al", 8.13, 10.19, 6.12], ["Al", 10.16, 16.29, -6.1], ["Al", 10.17, 10.19, 4.07], ["Al", 8.14, 14.26, -6.1], ["Al", 10.17, 12.22, -6.11], ["Al", 10.17, 6.11, 4.07], ["Al", 8.14, 14.28, -2.04], ["Al", 10.17, 12.22, -2.03], ["Al", 10.16, 14.27, -4.07], ["Al", 8.14, 14.27, 2.04], ["Al", 10.18, 12.22, 2.04], ["Al", 10.17, 14.27, 0.0], ["Al", 8.14, 2.03, -2.04], ["Al", 10.18, 12.22, 6.11], ["Al", 10.18, 14.26, 4.08], ["Al", 8.14, 18.32, -2.04], ["Al", 10.16, 16.29, -2.04], ["Al", 10.17, 18.33, -4.07], ["Al", 8.13, 6.11, -6.11], ["Al", 10.18, 4.07, -6.11], ["Al", 10.17, 6.11, -8.14], ["Al", 12.2, 10.17, -10.18], ["Al", 14.24, 8.15, -10.18], ["Al", 14.24, 2.03, 0.0], ["Al", 12.2, 6.12, -2.04], ["Al", 14.24, 4.07, -2.04], ["Al", 14.24, 6.11, -4.07], ["Al", 12.2, 6.12, 2.03], ["Al", 14.24, 4.07, 2.03], ["Al", 14.24, 6.11, 0.0], ["Al", 12.2, 10.17, -6.11], ["Al", 14.24, 8.15, -6.1], ["Al", 14.24, 10.17, -8.14], ["Al", 12.21, 10.17, -2.04], ["Al", 14.24, 8.15, -2.05], ["Al", 14.24, 10.17, -4.07], ["Al", 12.2, 10.18, 2.04], ["Al", 14.24, 8.15, 2.04], ["Al", 14.23, 10.18, 0.0], ["Al", 12.2, 10.2, 6.11], ["Al", 14.26, 16.29, -6.11], ["Al", 14.25, 10.19, 4.07], ["Al", 12.2, 14.26, -6.11], ["Al", 14.24, 12.22, -6.1], ["Al", 14.25, 6.12, 4.07], ["Al", 12.2, 14.26, -2.04], ["Al", 14.24, 12.22, -2.05], ["Al", 14.25, 14.26, -4.07], ["Al", 12.2, 14.26, 2.05], ["Al", 14.23, 12.22, 2.05], ["Al", 14.24, 14.25, 0.0], ["Al", 12.2, 2.03, -2.05], ["Al", 14.24, 12.22, 6.11], ["Al", 14.23, 14.26, 4.07], ["Al", 12.2, 18.34, -2.04], ["Al", 14.25, 16.29, -2.05], ["Al", 14.24, 18.34, -4.07], ["Al", 12.2, 6.12, -6.1], ["Al", 14.24, 4.07, -6.09], ["Al", 14.24, 6.13, -8.15], ["Sc", 16.27, 12.22, 8.14], ["Sc", 16.27, 4.07, -4.08], ["Sc", 16.27, 4.08, 0.01], ["Sc", 0.01, 8.15, -8.15], ["Sc", 0.01, 8.15, -4.07], ["Sc", 0.0, 8.14, 4.07], ["Sc", 16.27, 12.22, -4.08], ["Sc", 0.0, 12.22, 4.07], ["Sc", 0.0, 16.3, -4.07], ["Sc", 4.07, 20.36, -4.07], ["Sc", 4.08, 4.08, -4.07], ["Sc", 4.07, 4.08, 0.0], ["Sc", 4.06, 8.15, 0.0], ["Sc", 4.07, 12.22, -8.15], ["Sc", 4.07, 12.22, -4.07], ["Sc", 4.07, 12.21, 4.07], ["Sc", 4.06, 16.29, 0.0], ["Sc", 8.13, 8.15, -4.08], ["Sc", 8.13, 8.15, 0.01], ["Sc", 8.13, 16.29, -4.08], ["Sc", 8.14, 16.29, 0.01], ["Sc", 12.2, 0.0, 0.0], ["Sc", 12.2, 4.07, -4.07], ["Sc", 12.2, 8.14, -8.14], ["Sc", 12.2, 8.15, -4.07], ["Sc", 12.21, 8.15, 0.0], ["Sc", 12.2, 12.21, 4.07], ["Zr", 0.0, 8.15, 0.0], ["Zr", 16.27, 12.22, -8.14], ["Zr", 0.0, 12.22, 0.0], ["Zr", 16.27, 16.29, 0.0], ["Zr", 4.07, 8.15, -8.14], ["Zr", 4.07, 8.15, -4.08], ["Zr", 4.07, 8.15, 4.08], ["Zr", 4.07, 12.22, 0.0], ["Zr", 4.07, 16.3, -4.08], ["Zr", 8.14, 0.0, 0.0], ["Zr", 8.14, 4.07, -4.07], ["Zr", 8.14, 4.07, 0.0], ["Zr", 8.13, 8.15, -8.15], ["Zr", 8.13, 8.15, 4.07], ["Zr", 8.14, 12.22, -8.14], ["Zr", 8.14, 12.22, -4.07], ["Zr", 8.13, 12.22, 0.0], ["Zr", 8.14, 12.22, 4.07], ["Zr", 12.2, 4.07, 0.0], ["Zr", 12.2, 8.14, 4.08], ["Zr", 12.21, 12.22, -8.15], ["Zr", 12.2, 12.22, -4.07], ["Zr", 12.2, 12.23, 0.0], ["Zr", 12.2, 16.29, -4.07], ["Zr", 12.21, 16.29, 0.0]]}, "notes_on_the_results": {"doubts": ["In r²SCAN, PBEsol and LDA a higher range of η moves the value by over 20%."]}, "run_times": ["relaxations with the learned potential PET-MAD, and not DFT, 4 runs (208 atoms): 21 to 47 s each on 4 vCPUs (AMD EPYC, Intel Xeon).", "PBEsol relaxation, in VASP, 4 runs (208 atoms): 578 to 3,244 s each on 32 vCPUs (AMD EPYC, Intel Xeon).", "r²SCAN single point with optical matrix elements, in VASP, 6 runs (208 atoms): 1,552 to 2,415 s each on 32 vCPUs (AMD EPYC, Intel Xeon).", "PBEsol single point with optical matrix elements, in VASP, 6 runs (208 atoms): 1,026 to 3,307 s each on 32 vCPUs (AMD EPYC, Intel Xeon).", "LDA single point with optical matrix elements, in VASP, 6 runs (208 atoms): 1,118 to 1,689 s each on 32 vCPUs (AMD EPYC, Intel Xeon)."]}